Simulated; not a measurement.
{"formula": "Co5GaS8", "space_group": "F-43m", "property": "band gap and magnetic moments under pressure", "method": {"name": "r²SCAN, from cells of slightly less and more volume with the shape and atoms relaxed, at 0 K", "program": "dft", "known_error": "In our tests of r²SCAN on nine mostly stiff crystals without moments, the gap's dE/d ln V was on average 1.0 eV from the measured one and its dE/dP 7 meV per GPa, though a soft crystal's error per GPa can be many times that, and those tests say nothing of a magnet's slopes."}, "notes": ["The remaining notes are on the crystal's structure and ground state.", "r²SCAN's large moments can open a gap in a chalcogenide or pnictide of Fe, Co or Ni that is really a metal, as FeSe is, though a real gap may also be over twice as wide.", "r²SCAN can choose the wrong magnetic order, or give one to a crystal that really has none."], "caution": "Some of these results are doubtful; see the notes after them.", "values": {"gap_slope_with_pressure_meV_per_GPa": -15.3, "gap_slope_with_log_volume_eV": 1.77, "least_direct_gap_slope_with_log_volume_eV": 0.79, "log_moment_slope_with_log_volume": 0.99, "hydrostatic_bulk_modulus_GPa": 116}, "structure": {"cell": {"a": 9.525}, "sites": [["Co", "4a", 0, 0, 0], ["Co", "16e", 0.6275, 0.6275, 0.6275], ["Ga", "4c", 0.25, 0.25, 0.25], ["S", "16e", 0.3887, 0.3887, 0.3887], ["S", "16e", 0.8626, 0.8626, 0.8626]], "relaxed_in": "r²SCAN", "starting_structure": "a calculated one from the Alexandria database"}, "ground_state": {"method": "r²SCAN", "program": "dft", "energy_above_hull_meV_per_atom": 20, "band_gap_eV": 0.08, "magnetic_order": "antiferromagnetic"}, "notes_on_the_results": {"notes": ["With 1% less and more volume (steps of 0.01 in ln V), and the shape and atoms relaxed, in the same magnetic order, the pressure changes by +1.19 and −1.14 GPa, which is a bulk modulus of 116 GPa.", "The r²SCAN gap changes by −18 meV when squeezed and by +17 meV when stretched, so dE/d ln V is 1.77 eV and dE/dP is −15.3 meV per GPa.", "The least direct gap changes by −8 meV when squeezed and by +7 meV when stretched, so its dE/d ln V is 0.79 eV and its dE/dP is −6.8 meV per GPa.", "The integral of the spin density's size, which is 0.18 μB per atom, changes by −0.99% when squeezed and by +0.98% when stretched, so d ln m/d ln V is 0.99.", "Its elastic constants didn't settle whether the structure is mechanically stable, and these results are for it with its symmetry kept.", "A slope of under 1 eV in the volume is within the method's error, so even its sign is unsure.", "The remaining notes are on the crystal's structure and ground state.", "The Co ions lie on a symmetry axis and, by a rough count from the net moment, may have their d level partly filled. Uniform strains that split it led to no clearly lower state, but no run started from a Jahn–Teller distortion that alternates from ion to ion. So r²SCAN could have missed a gap that needs such a distortion, or an order of the orbitals or charges.", "In its magnetic order, a distortion strains the crystal by up to 0.6% and shifts atoms by up to 0.04 Å, which is averaged out in the structure that is given."]}, "run_times": {"this_property": ["r²SCAN relaxation in a fixed cell, 5 runs (28 atoms, 242 k-points, spin-polarised): from 54 s (1 step) to 2.0 min (5 steps) on 16 vCPUs (AMD EPYC), summing to 6.6 min.", "r²SCAN single point with band energies, 3 runs (28 atoms, 242 k-points, bands at 70 k-points, spin-polarised): 94 s to 2.4 min each on 16 vCPUs (AMD EPYC), summing to 5.8 min.", "Together these used 3.3 vCPU-hours."]}}